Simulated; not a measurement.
{"formula": "CaBi2IrO8", "space_group": "Cmmm", "property": "plasma frequency and Fermi velocity", "method": {"name": "r²SCAN", "program": "The DFT code and BoltzTraP2 26.3.1", "known_error": "In our tests on 28 metals, its plasma frequencies missed the measured ones by 13% in the median and were mostly too high, most of all in the magnets Fe and FeSn, at 1.7 and 2.6 times the measured."}, "notes": ["BoltzTraP2 interpolated the bands from 3520 irreducible k-points. The sums over the Fermi surface are at 300 K, without spin–orbit coupling. The plasma frequency is Drude's, unscreened. All electrons are taken to have one mean free path λ, which isn't calculated. Correlations that make electrons heavier are left out.", "These are the figures of the magnetic order that is given, and can change much with that order.", "The remaining notes are on the crystal's structure and ground state.", "Without a U, r²SCAN can turn an insulating oxide or halide with moments into a metal.", "The magnetic orders were compared without spin–orbit coupling, which is strong on Ir, and can change which is lowest.", "r²SCAN can give a metal moments that are too large, or that the real one lacks, and can choose the wrong order."], "caution": "Some of these results are doubtful; see the notes after them.", "values": {"plasma_frequency_eV": 0.78, "rms_fermi_velocity_1e5_m_per_s": 2.02, "resistivity_times_mean_free_path_1e-16_ohm_m2": 181, "lowest_plasma_frequency_eV": 0.7, "highest_plasma_frequency_eV": 0.88, "resistivity_times_mean_free_path_along_best_axis_1e-16_ohm_m2": 172, "resistivity_times_mean_free_path_along_worst_axis_1e-16_ohm_m2": 189}, "structure": {"cell": {"a": 6.872, "b": 7.02, "c": 6.799}, "sites": [["Ca", "2a", 0, 0, 0], ["Bi", "4l", 0, 0.5, 0.2518], ["Ir", "2d", 0, 0, 0.5], ["O", "4i", 0, 0.3179, 0], ["O", "4j", 0, 0.2759, 0.5], ["O", "8o", 0.1878, 0, 0.2841]], "relaxed_in": "r²SCAN", "starting_structure": "a calculated one from the Alexandria database"}, "ground_state": {"method": "r²SCAN", "program": "dft", "energy_above_hull_meV_per_atom": 82, "magnetic_order": "antiferromagnetic"}, "notes_on_the_results": {"notes": ["The plasma frequency is 0.88 eV along a, 0.75 along b and 0.70 along c, with a root mean square of 0.78. On their own k-mesh, these sums have 0.078 states per eV and atom at the Fermi level.", "The resistivity times λ is 172 × 10⁻¹⁶ Ω m² along b, 184 along a and 189 along c, with a harmonic mean of 181.", "In this method it has few carriers, whose number rests on a slight overlap of the bands, so these figures are only rough.", "The remaining notes are on the crystal's structure and ground state.", "The crystal's relaxation began in space group P2/m with 12 atoms in the primitive cell, and ended within 0.03 Å of the higher symmetry of space group Cmmm."]}, "run_times": {"this_property": ["r²SCAN single point with band energies, 17 runs (24 atoms, 250 k-points, spin-polarised): from 64 s (bands at 78 k-points) to 1.7 min (bands at 503 k-points) on 16 vCPUs (AMD EPYC), summing to 24 min.", "BoltzTraP2, band interpolation and Boltzmann transport, 4 runs (24 atoms): from 2 s (12 bands, 78 irreducible k-points) to 9 s (14 bands, 1,332 irreducible k-points) on 4 vCPUs, summing to 18 s.", "BoltzTraP2, band interpolation and Boltzmann transport (24 atoms, 14 bands, 3,520 irreducible k-points): 42 s on 32 vCPUs (AMD EPYC).", "Together these used 6.7 vCPU-hours."]}}